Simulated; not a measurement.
{"formula": "Li13P4N10Cl3", "space_group": "Fm-3m", "property": "electric field gradients and quadrupole couplings", "method": {"name": "r²SCAN", "program": "dft", "known_error": "In our tests on 74 crystals, 83 quadrupole couplings of various elements lay typically 10% from the measured ones, and within 25% four times in five, though small ones can be far off."}, "notes": ["The gradients are for atoms at rest. Vzz is the tensor's principal value of largest size. A coupling is the size of eQVzz/h, for the isotope's tabulated quadrupole moment Q (Stone, IAEA, INDC(NDS)-0833, 2021). A site's number counts its element's sites in the structure's order.", "The remaining notes are on the crystal's structure and ground state.", "The gap in r²SCAN is typically 20 to 30% too narrow, by our tests."], "values": {"sites": {"Li1": {"Vzz_1e21_V_per_m2": 0.27, "asymmetry": 0.0, "isotope": "7Li", "quadrupole_coupling_size_MHz": 0.262, "highest_NQR_line_MHz": 0.131}, "Li2": {"Vzz_1e21_V_per_m2": -0.064, "asymmetry": 0.0, "isotope": "7Li", "quadrupole_coupling_size_MHz": 0.062, "highest_NQR_line_MHz": 0.031}, "Li3": {"Vzz_1e21_V_per_m2": 0.33, "asymmetry": 0.48, "isotope": "7Li", "quadrupole_coupling_size_MHz": 0.315, "highest_NQR_line_MHz": 0.164}, "P": {"Vzz_1e21_V_per_m2": -5.62, "asymmetry": 0.0}, "N1": {"Vzz_1e21_V_per_m2": 3.21, "asymmetry": 0.0, "isotope": "14N", "quadrupole_coupling_size_MHz": 1.59, "highest_NQR_line_MHz": 1.19}, "N2": {"Vzz_1e21_V_per_m2": 4.33, "asymmetry": 0.5, "isotope": "14N", "quadrupole_coupling_size_MHz": 2.14, "highest_NQR_line_MHz": 1.87}, "Cl": {"Vzz_1e21_V_per_m2": -3.51, "asymmetry": 0.0, "Vzz_axis": "along ⟨100⟩ (towards a neighbouring Li)", "isotope": "35Cl", "quadrupole_coupling_size_MHz": 6.94, "highest_NQR_line_MHz": 3.47}}}, "structure": {"cell": {"a": 13.852}, "sites": [["Li", "24e", 0.144, 0, 0], ["Li", "32f", 0.3718, 0.3718, 0.3718], ["Li", "48h", 0, 0.1821, 0.1821], ["P", "32f", 0.1776, 0.1776, 0.1776], ["N", "32f", 0.1123, 0.1123, 0.1123], ["N", "48g", 0.1133, 0.25, 0.25], ["Cl", "24e", 0.3162, 0, 0]], "relaxed_in": "r²SCAN", "starting_structure": "a measured one from the Crystallography Open Database"}, "ground_state": {"method": "r²SCAN", "program": "dft", "energy_above_hull_meV_per_atom": 0, "magnetic_order": "none"}, "notes_on_the_results": {"notes": ["Among the atoms of Cl, Vzz lies along 3 different directions.", "By Löwdin's projections, Cl's p orbital along the axis of Vzz holds 1.93 electrons, and the two across it 1.90 each on average. These counts move charge from anions to cations, so they compare only between sites with like neighbours, and to about 0.03 electron. In our tests an imbalance of under 0.2 electron followed the gradient poorly."]}, "run_times": {"this_property": ["r²SCAN single point with electric field gradients (60 atoms, 4×4×4 k-mesh): 8 s on 16 vCPUs (AMD EPYC).", "r²SCAN single point (60 atoms, 4×4×4 k-mesh): 11 s on 16 vCPUs (AMD EPYC).", "Together these used 5.1 vCPU-minutes."]}}